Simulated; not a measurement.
{"formula": "Cu4SnP10", "space_group": "R3m", "property": "surface energy and band edges", "of": {"face": "(0 0 0 1)", "terminations": ["CuP3, with 3 P at 0.77 Å beneath it as cut", "Cu3P, with 3 P at 0.73 Å beneath it as cut"]}, "method": {"name": "r²SCAN on a slab", "program": "dft"}, "notes": ["The cut breaks 8.7 Cu–P (2.24 to 2.26 Å) bonds per nm², for the two new faces together.", "The slab's two sides differ, so its energy and stress are their means, and any pair of numbers is in the order of the terminations.", "The slab is bare and stoichiometric. A learned potential (PET-OMat) chose its cut.", "The values leave out spin–orbit coupling."], "caution": "Some of these results are doubtful; see the notes after them.", "structure": {"cell": {"a": 7.276, "c": 17.762}, "sites": [["Cu", "3a", 0, 0, 0], ["Cu", "9b", 0.1632, 0.8368, 0.2067], ["Sn", "3a", 0, 0, 0.4279], ["P", "3a", 0, 0, 0.873], ["P", "9b", 0.1631, 0.8369, 0.832], ["P", "9b", 0.1647, 0.8353, 0.7092], ["P", "9b", 0.1713, 0.8287, 0.3326]], "relaxed_in": "r²SCAN", "starting_structure": "a calculated one from the Materials Project", "slab": {"atoms": 45, "thickness_A": 17.8, "surface_cell": {"a": 7.28, "b": 7.28, "gamma": 120.0}}}, "values": {"mean_surface_energy_J_per_m2": null, "ionisation_energy_eV": null, "electron_affinity_eV": null}, "ground_state": {"method": "r²SCAN", "program": "dft", "energy_above_hull_meV_per_atom": 0, "magnetic_order": "none"}, "notes_on_the_results": {"notes": ["As cut, the slab seems to have an electric field inside, from a polar cut or from charge that passes between its sides, and it wasn't relaxed. Another termination of this face needn't have one. Such a field tilts a slab's levels, and makes its energy depend on its thickness. So its figures are unreliable, and none is given as a value.", "The remaining notes are on the crystal's structure and ground state.", "At its size, the gap in r²SCAN is typically 20 to 40% too narrow, by our tests, and can be under half the real one."], "on_the_method": {"known_error": "None applies, since it gives no value."}}, "run_times": {"this_property": ["The learned potential PET-OMat, first guess at the structure, which DFT may not use (15 atoms): 8 s on 4 vCPUs (AMD EPYC).", "The learned potential PET-OMat, screening and relaxations of candidate slabs, 5 runs (at most 128 atoms): from 46 s (1 face) to 7.6 min (12 faces) on 16 vCPUs, summing to 14 min.", "r²SCAN single point, 35 runs: from 16 s (45 atoms, 16 k-points, cell with vacuum) to 24 min (180 atoms, 20 k-points, cell with vacuum) on 16 vCPUs, summing to 1.8 h.", "r²SCAN single point, 7 runs: from 16 s (15 atoms, 96 k-points) to 3.2 min (15 atoms, 864 k-points) on 4 vCPUs, summing to 6.8 min.", "r²SCAN relaxation in a fixed cell, 15 runs (cell with vacuum): from 45 s (30 atoms, 25 k-points, 5 steps) to 16 min (180 atoms, 9 k-points, 10 steps) on 16 vCPUs (AMD EPYC), summing to 53 min.", "HSE06 single point with band energies (15 atoms, 4×4×4 k-mesh, bands at 2 k-points): 54 s on 16 vCPUs (AMD EPYC).", "r²SCAN single point with band energies (15 atoms, 4×4×4 k-mesh, bands at 1 k-point): 14 s on 4 vCPUs (AMD EPYC).", "r²SCAN single point with band energies, 3 runs (cell with vacuum): from 4.5 min (75 atoms, 48 k-points, bands at 17 k-points) to 23 min (180 atoms, 20 k-points, bands at 14 k-points) on 16 vCPUs (AMD EPYC), summing to 33 min.", "HSE06 single point, 4 runs (cell with vacuum): from 12 min (30 atoms, 9 k-points) to 1.8 h (60 atoms, 6 k-points) on 16 vCPUs (AMD EPYC), summing to 3.7 h.", "HSE06 single point, out of memory (120 atoms, 4 k-points, cell with vacuum): 21 s on 16 vCPUs (AMD EPYC).", "Together these used 115 vCPU-hours.", "These runs were for 7 cuts of its faces together."]}}